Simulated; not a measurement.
{"formula": "Fr2(NH3)H2", "space_group": "Cm", "property": "refractive index and optical absorption", "method": {"name": "r²SCAN by independent particles, moved to HSE06's gap, without excitons, local fields, phonons or spin–orbit coupling", "program": "dft", "known_error": "In our tests on 54 crystals with direct gaps over 1.2 eV, it missed the refractive index measured below the gap by 3% on average, while Abbe numbers were about a quarter too high, and absorption near the edge was often only half the measured."}, "notes": ["The onsets share the error of HSE06's gap. In our tests on 150 semiconductors to which it gave 1 to 4 eV, HSE06 missed the measured gap by 0.3 eV on average, and was up to about 1 eV too narrow in ionic ones.", "Coordinates of k are in the reciprocal axes of the conventional cell.", "The remaining notes are on the crystal's structure and ground state.", "Nearly all the compounds of Fr from which the hull is built are copies of like elements' compounds, so a missing competing phase is likelier than usual.", "The gap in r²SCAN is typically 20 to 30% too narrow, by our tests."], "values": {"refractive_index_at_long_wavelengths": 1.69, "electronic_permittivity": 2.85, "refractive_index_at_589_nm": 1.74, "refractive_index_at_589_nm_by_polarisation": {"at 13° from c": 1.73, "along b": 1.74, "at 20° from a": 1.76}, "birefringence_at_long_wavelengths": 0.024, "birefringence_at_589_nm": 0.031, "abbe_number": 16, "onset_of_direct_absorption_at_1_per_μm_eV": 3.6, "onset_above_band_gap_eV": 0.03, "onset_of_direct_absorption_at_10_per_μm_eV": 4.09, "direct_absorption_at_589_nm_per_μm": 0, "efficiency_of_an_ideal_solar_cell_0.5_μm_thick_by_direct_absorption_percent": 0.8}, "structure": {"cell": {"a": 10.75, "b": 4.58, "c": 7.195, "beta": 96.51}, "sites": [["Fr", "2a", 0, 0, 0], ["Fr", "2a", 0.2978, 0, 0.4044], ["N", "2a", 0.5608, 0, 0.6943], ["H", "2a", 0.0119, 0, 0.449], ["H", "2a", 0.6382, 0, 0.7911], ["H", "2a", 0.7187, 0, 0.081], ["H", "4b", 0.0611, 0.3185, 0.6098]], "relaxed_in": "r²SCAN", "starting_structure": "a guess, made by putting other elements into another crystal's structure, with its cell estimated from like compounds, by learned potentials and a fit to DFT's volumes"}, "ground_state": {"method": "r²SCAN", "program": "dft", "energy_above_hull_meV_per_atom": 15, "magnetic_order": "none"}, "notes_on_the_results": {"notes": ["Every transition is moved up by 0.50 eV, which makes the least direct gap 3.57 eV, as in HSE06. That is also its band gap.", "The transition across r²SCAN's least direct gap, at the zone-boundary point k = (1, 0, −0.5), is allowed: its Kane energy 2|p|²/m is 1.34 eV, as a mean over polarisations.", "Some polarisation reaches 1 per μm at 3.57 eV, and at 4.02 eV all of them do, a spread of 0.45 eV. The first polarisation lies at 48° from c and the last along b, 90° apart.", "Up to 11 eV, the mean ε₂, smoothed by 0.1 eV, has peaks of 2.9 at 4.4 eV, 2.0 at 5.2 eV and 2.1 at 7.2 eV."]}, "run_times": {"this_property": ["HSE06 single point with band energies (8 atoms, 30 k-points, bands at 7 k-points): 17 s on 16 vCPUs (Intel Xeon).", "r²SCAN single point with independent-particle optics, 2 runs (8 atoms, 96 k-points): 29 s (1 k-point for the optics, 16 empty bands) and 14 min (34 empty bands, k·p interpolation between the k-points) on 4 vCPUs (Intel Xeon).", "Together these used 64 vCPU-minutes."]}}